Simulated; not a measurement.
{"formula": "C6H8CdI2N4", "space_group": "C2/c", "property": "band gap", "method": {"name": "HSE06, without phonons or spin–orbit coupling, but for the values that name the coupling", "program": "dft", "known_error": "In our tests on ten ionic halides to which it gave 4 to 6 eV, HSE06 was 1.1 to 2.6 eV narrower than the measured band gap."}, "notes": ["HSE06's band edges were sought on its k-mesh, at points where the ground state's bands lie at or near their edges, and where its own levels pointed to a narrower gap. So a place that symmetry doesn't fix is usually taken from those bands, and is only rough.", "The change that spin–orbit coupling makes to the gap is from HSE06 made self-consistent with it.", "Coordinates of k are in the reciprocal axes of the conventional cell."], "values": {"band_gap_eV": 4.43, "gap_type": "indirect", "valence_top_at": "zone-boundary point k = (1, 0, 0)", "conduction_bottom_at": "near k = (0, 0.5, 0)", "least_direct_gap_eV": 4.59, "least_direct_gap_at": "Γ", "band_gap_with_spin_orbit_eV": 4.35, "least_direct_gap_with_spin_orbit_eV": 4.51}, "structure": {"cell": {"a": 18.394, "b": 4.194, "c": 14.692, "beta": 94.44}, "sites": [["Cd", "4e", 0, 0.0557, 0.25], ["C", "8f", 0.1711, 0.1839, 0.1931], ["C", "8f", 0.1759, 0.0485, 0.559], ["C", "8f", 0.2169, 0.1331, 0.1227], ["N", "8f", 0.1066, 0.0433, 0.1739], ["N", "8f", 0.1108, 0.0958, 0.5922], ["H", "8f", 0.0677, 0.2232, 0.5643], ["H", "8f", 0.181, 0.3159, 0.2559], ["H", "8f", 0.1872, 0.1455, 0.4937], ["H", "8f", 0.2278, 0.2851, 0.8811], ["I", "8f", 0.0621, 0.4514, 0.8792]], "relaxed_in": "r²SCAN+rVV10", "starting_structure": "a measured one from the Crystallography Open Database"}, "ground_state": {"method": "r²SCAN+rVV10", "program": "dft", "energy_above_hull_meV_per_atom": 221, "band_gap_eV": 3.8, "band_gap_with_spin_orbit_eV": 3.73, "magnetic_order": "none"}, "run_times": {"this_property": ["HSE06 single point with band energies, 2 runs (42 atoms, 10 k-points): 53 s (bands at 6 k-points) and 92 s (bands at 3 k-points) on 16 vCPUs (AMD EPYC).", "HSE06+SOC single point with band energies (42 atoms, 10 k-points, bands at 3 k-points): 3.2 min on 32 vCPUs (AMD EPYC).", "Together these used 2.4 vCPU-hours."]}}